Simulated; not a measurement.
{"formula": "Ti5Sn4", "space_group": "P6_3/mcm", "property": "plasma frequency and Fermi velocity", "method": {"name": "r²SCAN", "program": "The DFT code and BoltzTraP2 26.3.1", "known_error": "In our tests on 28 metals, its plasma frequencies missed the measured ones by 13% in the median and were mostly too high, most of all in the magnets Fe and FeSn, at 1.7 and 2.6 times the measured."}, "notes": ["BoltzTraP2 interpolated the bands from 2304 irreducible k-points. The sums over the Fermi surface are at 300 K, without spin–orbit coupling. The plasma frequency is Drude's, unscreened. All electrons are taken to have one mean free path λ, which isn't calculated. Correlations that make electrons heavier are left out.", "These are the figures of the magnetic order that is given, and can change much with that order."], "caution": "The crystal's structure or ground state is in some doubt; see the notes after the results.", "structure": {"cell": {"a": 8.352, "c": 5.674}, "sites": [["Ti", "4d", "1/3", "2/3", 0], ["Ti", "6g", 0.2823, 0, 0.25], ["Sn", "2b", 0, 0, 0], ["Sn", "6g", 0.6129, 0, 0.25]], "relaxed_in": "r²SCAN", "starting_structure": "a calculated one from the Open Quantum Materials Database"}, "values": {"plasma_frequency_eV": 2.41, "rms_fermi_velocity_1e5_m_per_s": 3.06, "resistivity_times_mean_free_path_1e-16_ohm_m2": 27.5, "lowest_plasma_frequency_eV": 2.19, "highest_plasma_frequency_eV": 2.8, "resistivity_times_mean_free_path_along_best_axis_1e-16_ohm_m2": 23.2, "resistivity_times_mean_free_path_along_worst_axis_1e-16_ohm_m2": 30.3, "spin_polarisation_of_current_percent": 4}, "ground_state": {"method": "r²SCAN", "program": "dft", "energy_above_hull_meV_per_atom": 18, "magnetic_order": "ferromagnetic", "kind_of_order_is_decided_in_this_method": false}, "notes_on_the_results": {"notes": ["The plasma frequency is 2.19 eV in the ab plane and 2.80 along c, with a root mean square of 2.41.", "The resistivity times λ is 30.3 × 10⁻¹⁶ Ω m² in the ab plane and 23.2 along c, with a harmonic mean of 27.5.", "The mean plasma frequency is 1.73 eV for the majority spin and 1.67 eV for the minority spin, which add in squares. In these sums the two spins have 0.19 and 0.26 states per eV and atom, with root-mean-square velocities of 3.36 and 2.81 × 10⁵ m/s. With one relaxation time, the current's spin polarisation is 4%, in favour of the majority spin.", "The remaining notes are on the crystal's structure and ground state.", "Learned potentials relaxed some other structures of this formula and put them higher, and DFT didn't calculate them, so one may still be lower.", "The magnetic order is undecided, since the lowest states are too close to rank with confidence. DFT often gives a metal weak moments that the real one lacks, so this one's may not be real."]}, "run_times": {"this_property": ["r²SCAN single point with band energies, 15 runs (18 atoms, 360 k-points, spin-polarised): from 36 s (bands at 35 k-points) to 2.1 min (bands at 576 k-points) on 16 vCPUs (AMD EPYC), summing to 21 min.", "BoltzTraP2, band interpolation and Boltzmann transport, 6 runs (18 atoms): from 4 s (23 bands, 35 irreducible k-points) to 57 s (21 bands, 2,304 irreducible k-points) on 4 vCPUs (Intel Xeon), summing to 88 s.", "Together these used 5.7 vCPU-hours."]}}